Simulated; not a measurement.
{"molecule": "Co(SiH3)(CO)2", "what": "How dicarbonyl(silyl)cobalt ionises, takes up an electron and breaks into ions, in the gas", "formula": "C2H3CoO2Si", "ligands": {"SiH3": "silyl", "CO": "carbonyl"}, "about": "Each species is calculated as one molecule in vacuum, in its lowest form found. Molecules are chosen to fill series, and some have never been made.", "series": ["The ions of M(SiH3)(CO)2, in the gas", "The ions of Co(CO)2X, in the gas", "The ions of Co(SiH3)(CO)ₙ, in the gas", "Ions by the loss of SiH3 from M(SiH3)(CO)2, in the gas", "Ions by the loss of X from Co(CO)2X, in the gas", "Ions by the loss of SiH3 from Co(SiH3)(CO)ₙ, in the gas", "Ions by the loss of CO from M(SiH3)(CO)2, in the gas", "Ions by the loss of CO from Co(CO)2X, in the gas", "Ions by the loss of CO from Co(SiH3)(CO)ₙ, in the gas"], "method": {"program": "PySCF 2.15.1, with density fitting. Our own code converges most of its orbitals, by direct minimisation, moves the atoms, and does some of its sums in a faster order.", "structures": "Relaxed in ωB97X-D3(BJ) and def2-TZVP (def2-SVP on C and H past 12 atoms), with core potentials beyond Kr, and with diffuse s and p functions for an anion. Differences of its forces gave the harmonic vibrations. Hirshfeld's charges and spins rest on spherical, spin-restricted Hartree–Fock atoms in their ground configurations, with fractional fillings.", "search": "A neutral's shapes, conformers and spins were searched with the learned potential OrbMol-v2, and then with DFT. Each ion was relaxed in its likely spins, first in def2-SVP, from the neutral's structure, from forms that the potential proposed and, with up to 8 atoms, from stretched and bent ones. It's the lowest form that any start reached, even if its bonds changed. Other isomers weren't searched for, and may lie lower. For Co(SiH3)(CO)2⁺, a low form with other bonds that the search had passed over was then tried in ωB97M-V. Whatever its spin, such a further form is given only if, with the shared terms, it's over 0.05 eV below the first in ωB97M-V, and below it in another functional too.", "energies": "Differences of single points on those structures, with all electrons and scalar relativity (X2C), in x2c-TZVPPall with diffuse s, p and d functions (on H, x2c-TZVPall with a diffuse s). Each electronic state is the lowest found in ωB97X-D3(BJ), and the other methods start from it. Open shells are unrestricted, and so is a singlet where that was found to lower it. The main method is ωB97M-V, whose VV10 term is added after convergence, and B2GP-PLYP is a double hybrid. Each species has the spin that is lowest in ωB97M-V, unless all three other functionals put another lower. PBE0, and r²SCAN more so, tend to spread a hole or an extra electron too widely, which makes such ions too stable. An anion counts only if it holds its electron, in ωB97M-V and at its own structure, since the energy of one that doesn't depends on the basis.", "CCSD(T)": "On BHandHLYP's determinant of the same state, in x2c-QZVPPall with diffuse s to f functions (on H, x2c-TZVPPall with diffuse s and p). The empty orbitals are cut to the natural ones with fillings over about 10⁻⁴, and MP2 adds the rest. The valence is correlated, with the outer core of groups 1 to 12 and the filled d shell of groups 13 and 14. It isn't extrapolated to a complete basis.", "shared_terms": "Every method's value includes the same spin–orbit shift, from two-component X2C with Boettger's screening, in a split-valence basis, with 30% exact and 70% non-collinear Slater exchange, whose spin part is scaled where a transition metal's spin would otherwise change. In tests that scaling itself lowered a state by up to 0.14 eV (2% of an ionisation energy), and which states had it isn't recorded. The shift can also miss much of a degenerate level's lowering, which matters most in small radicals of heavy metals. Adiabatic values and thresholds are for 0 K, with the same unscaled zero-point energies. Vertical ones have none. An affinity is positive where the anion lies below the neutral.", "neutrals_whose_search_was_refined_in_PBE0-D3(BJ)_in_dft": ["Co(CO)2", "SiH3", "CO"]}, "checks_against_measurements": ["On 24 measured vertical ionisation energies of transition metals' compounds (d⁰ and d¹⁰ halides and oxides, metallocenes and two carbonyls), ωB97M-V is off by a mean of 0.22 eV (2.3%), which passes the limit of 5% that was set beforehand, as do its trends. It had no case like this one, so this counts as unchecked.", "On 23 measured adiabatic ionisation energies of transition metals' compounds (small oxides, carbonyls, Cp compounds and three monofluorides), ωB97M-V is off by a mean of 0.22 eV (2.9%), which passes the limit of 5% that was set beforehand, as do its trends. It had no case like this one, so this counts as unchecked.", "On 36 measured adiabatic electron affinities of transition metals' compounds (mostly oxides and carbonyls, with only two halides), ωB97M-V is off by a mean of 0.20 eV (9.8%), which passes the limit of 12% that was set beforehand, as do its trends. It had no case like this one, so this counts as unchecked.", "On 14 measured vertical detachment energies (two thirds of them of metal halides' closed-shell anions), ωB97M-V is off by a mean of 0.13 eV (2.7%), but that is too few to judge. It gave no value for 1 more. Its mean signed error is -2.0%, and its largest is 0.22 eV. Its differences between related molecules are 17% off, and 5 of the 5 that are clearly not zero have the right sign. The other methods' mean errors are PBE0-D3(BJ) 11.1% on 14, r²SCAN-D4 15.0% on 14, B2GP-PLYP-D3(BJ) 5.4% on 14, CCSD(T) 1.2% on 14.", "On 16 measured thresholds of dissociative ionisation (of halomethanes, three hydrides and three carbonyls), ωB97M-V is off by a mean of 0.25 eV (2.1%), which passes the limit of 3% that was set beforehand, as do its trends. It had no case like this one, so this counts as unchecked.", "Vertical affinities and the other thresholds have no check of their own."], "check_of_the_search": "120 of these molecules, of up to 25 atoms, were drawn at random and calculated again from other starts, with twice the search. Of 63 main-group ones, 59 kept their ionisation energies and adiabatic affinity within 0.05 eV (about 0.5% of an ionisation energy), and in 1 a value changed by over 0.2 eV or only one search found the ion. Of 57 with a transition metal, 54 kept their ionisation energies and adiabatic affinity within 0.05 eV (about 0.5% of an ionisation energy), and in none a value changed by over 0.2 eV or only one search found the ion.", "check_in_a_second_code": "Psi4 1.11 repeated ωB97M-V's single points for 56 small molecules drawn at random, from its own first guess and with no search for the electronic state. Of 99 adiabatic ionisation energies and affinities, 88 agree within 0.02 eV (about 0.2% of an ionisation energy, or 1% of an affinity), and 9 differ by over 0.1 eV. In 8 of those Psi4's total energies are the higher, as they would be if it stopped in a higher state. The median difference is 0.3 meV. ", "doubts": ["Some of these results are doubtful; see the notes after them."], "ionisation": {"vertical_ionisation_energy": {"eV": {"ωB97M-V": 8.17, "PBE0-D3(BJ)": 8.24, "r²SCAN-D4": 8.35, "B2GP-PLYP-D3(BJ)": 8.28, "CCSD(T)": 8.26}, "agreement": "They agree on its sign, and span 0.18 eV (2% of ωB97M-V's).", "of_which_eV": {"spin–orbit": 0.0}}, "adiabatic_ionisation_energy": {"the_ion_is": "rearranged", "eV": {"ωB97M-V": 7.01, "PBE0-D3(BJ)": 7.17, "r²SCAN-D4": 7.13, "B2GP-PLYP-D3(BJ)": 7.13, "CCSD(T)": 6.92}, "agreement": "They agree on its sign, and span 0.25 eV (4% of ωB97M-V's).", "of_which_eV": {"zero-point": 0.04, "spin–orbit": 0.0}}, "the_ion's_relaxation_from_the_neutral's_structure_in_ωB97M-V_eV": -1.2, "the_orbital_that_is_emptied_in_ωB97M-V": {"percent_on": {"Si 3p": 45, "Co 4s": 11, "Co 3d": 8, "C 2p": 7, "H 1s": 6, "C 2s": 6, "Si 3s": 5, "beyond the free atoms' filled and partly filled shells": 7}, "rms_radius_Å": 1.9, "without_that_electron_it_is_a": "doublet"}, "notes": ["Co(SiH3)(CO)2⁺ has 1 new Co–H contact at a bonding distance (1.65 Å).", "A spectrum is unlikely to show the adiabatic value, since that form is so unlike the neutral, and a barrier may lie between them.", "In the search's def2-SVP, the lowest form with the neutral's bonds is a doublet 0.2 eV higher, which may not be a minimum."]}, "attachment": {"vertical_electron_affinity": {"eV": {"ωB97M-V": 1.14, "PBE0-D3(BJ)": 1.25, "r²SCAN-D4": 1.59, "B2GP-PLYP-D3(BJ)": 0.98, "CCSD(T)": 1.37}, "agreement": "They agree on its sign, and span 0.61 eV (54% of ωB97M-V's).", "of_which_eV": {"spin–orbit": 0.0}}, "adiabatic_electron_affinity": {"eV": {"ωB97M-V": 1.75, "PBE0-D3(BJ)": 1.9, "r²SCAN-D4": 2.26, "B2GP-PLYP-D3(BJ)": 1.32, "CCSD(T)": 2.08}, "agreement": "They agree on its sign, and span 0.94 eV (54% of ωB97M-V's).", "of_which_eV": {"zero-point": 0.01, "spin–orbit": 0.0}}, "anion's_vertical_detachment_energy": {"eV": {"ωB97M-V": 2.51, "PBE0-D3(BJ)": 2.57, "r²SCAN-D4": 2.68, "B2GP-PLYP-D3(BJ)": 2.14, "CCSD(T)": 2.69}, "agreement": "They agree on its sign, and span 0.55 eV (22% of ωB97M-V's).", "of_which_eV": {"spin–orbit": 0.0}}, "the_ion's_relaxation_from_the_neutral's_structure_in_ωB97M-V_eV": -0.59, "the_extra_electron's_orbital_in_the_relaxed_anion_in_ωB97M-V": {"percent_on": {"Co 3d": 34, "C 2p": 29, "O 2p": 15, "Si 3p": 9, "beyond the free atoms' filled and partly filled shells": 5}, "rms_radius_Å": 1.9, "without_that_electron_it_is_a": "triplet"}}, "breaking": {"a_threshold_is": "The least energy that an electron has to bring, for two parts at rest in their lowest forms. An ion can appear later than that, since no barrier or rate of breaking is calculated, and attachment happens only at the molecule's resonances, which aren't calculated either. A negative threshold means that the step gives out energy. To break a bond into neutrals or an ion pair, an electron usually has to excite the molecule first, which can take several eV more than the energy given. Only the breaks that are listed were calculated, and another, such as one within a ligand or the loss of H2 or HX, may need less.", "breaks": [{"parts": [{"species": "Co(CO)2", "name": "dicarbonylcobalt", "spins": {"Co(CO)2": "doublet", "Co(CO)2⁺": "triplet", "Co(CO)2⁻": "singlet"}, "in_ωB97M-V_eV": {"adiabatic ionisation energy": 6.65, "adiabatic electron affinity": 0.69}}, {"species": "SiH3", "name": "silyl radical", "spins": {"SiH3": "doublet", "SiH3⁺": "singlet", "SiH3⁻": "singlet"}, "in_ωB97M-V_eV": {"adiabatic ionisation energy": 7.97, "adiabatic electron affinity": 1.45}}], "thresholds": [{"bond dissociation energy at 0 K": "Co(SiH3)(CO)2 → Co(CO)2 + SiH3", "eV": {"ωB97M-V": 1.98, "PBE0-D3(BJ)": 1.92, "r²SCAN-D4": 1.8, "B2GP-PLYP-D3(BJ)": 1.02, "CCSD(T)": 1.7}, "agreement": "They agree on its sign, and span 0.96 eV (48% of ωB97M-V's).", "of_which_eV": {"zero-point": -0.07, "spin–orbit": -0.01}}, {"dissociative ionisation": "e⁻ + Co(SiH3)(CO)2 → Co(CO)2⁺ + SiH3 + 2 e⁻", "eV": {"ωB97M-V": 8.64, "PBE0-D3(BJ)": 8.78, "r²SCAN-D4": 9.13, "B2GP-PLYP-D3(BJ)": 8.77, "CCSD(T)": 8.85}, "agreement": "They agree on its sign, and span 0.49 eV (6% of ωB97M-V's).", "of_which_eV": {"zero-point": -0.06, "spin–orbit": 0.0}, "dissociation_energy_of_Co(SiH3)(CO)2⁺_into_these_in_ωB97M-V_eV": 1.62}, {"dissociative ionisation": "e⁻ + Co(SiH3)(CO)2 → Co(CO)2 + SiH3⁺ + 2 e⁻", "eV": {"ωB97M-V": 9.96, "PBE0-D3(BJ)": 10.14, "r²SCAN-D4": 10.14, "B2GP-PLYP-D3(BJ)": 9.04, "CCSD(T)": 9.8}, "agreement": "They agree on its sign, and span 1.10 eV (11% of ωB97M-V's).", "of_which_eV": {"zero-point": -0.05, "spin–orbit": -0.01}, "dissociation_energy_of_Co(SiH3)(CO)2⁺_into_these_in_ωB97M-V_eV": 2.94}, {"dissociative attachment": "e⁻ + Co(SiH3)(CO)2 → Co(CO)2⁻ + SiH3", "eV": {"ωB97M-V": 1.29, "PBE0-D3(BJ)": 1.04, "r²SCAN-D4": 0.76, "B2GP-PLYP-D3(BJ)": 1.48, "CCSD(T)": 1.08}, "agreement": "They agree on its sign, and span 0.72 eV (56% of ωB97M-V's).", "of_which_eV": {"zero-point": -0.08, "spin–orbit": -0.01}, "dissociation_energy_of_Co(SiH3)(CO)2⁻_into_these_in_ωB97M-V_eV": 3.04}, {"dissociative attachment": "e⁻ + Co(SiH3)(CO)2 → Co(CO)2 + SiH3⁻", "eV": {"ωB97M-V": 0.54, "PBE0-D3(BJ)": 0.61, "r²SCAN-D4": 0.52, "B2GP-PLYP-D3(BJ)": -0.22, "CCSD(T)": 0.33}, "agreement": "They disagree on its sign, and span 0.83 eV (154% of ωB97M-V's).", "of_which_eV": {"zero-point": -0.12, "spin–orbit": -0.01}, "dissociation_energy_of_Co(SiH3)(CO)2⁻_into_these_in_ωB97M-V_eV": 2.28}, {"ion pair": "e⁻ + Co(SiH3)(CO)2 → Co(CO)2⁺ + SiH3⁻ + e⁻", "eV": {"ωB97M-V": 7.19, "PBE0-D3(BJ)": 7.46, "r²SCAN-D4": 7.86, "B2GP-PLYP-D3(BJ)": 7.53, "CCSD(T)": 7.48}, "agreement": "They agree on its sign, and span 0.67 eV (9% of ωB97M-V's).", "of_which_eV": {"zero-point": -0.11, "spin–orbit": 0.0}}]}, {"parts": [{"species": "Co(SiH3)(CO)", "name": "carbonyl(silyl)cobalt", "spins": {"Co(SiH3)(CO)": "triplet", "Co(SiH3)(CO)⁺": "doublet", "Co(SiH3)(CO)⁻": "doublet"}, "in_ωB97M-V_eV": {"adiabatic ionisation energy, to Co(SiH3)(CO)⁺ (rearranged)": 7.52, "adiabatic electron affinity": 1.38}, "notes": ["Co(SiH3)(CO)⁺ has 1 new Co–H contact at a bonding distance (1.70 Å).", "In the search's def2-SVP, the lowest form with the neutral's bonds is a quartet 0.3 eV higher, which may not be a minimum."]}, {"species": "CO", "name": "carbon monoxide", "spins": {"CO": "singlet", "CO⁺": "doublet"}, "in_ωB97M-V_eV": {"adiabatic ionisation energy": 14.21}, "notes": ["No form of CO⁻ was found that holds its electron and lies less than 1 eV above CO, in ωB97X-D3(BJ) and without zero-point energy."]}], "thresholds": [{"bond dissociation energy at 0 K": "Co(SiH3)(CO)2 → Co(SiH3)(CO) + CO", "eV": {"ωB97M-V": 0.77, "PBE0-D3(BJ)": 1.0, "r²SCAN-D4": 1.32, "B2GP-PLYP-D3(BJ)": 0.94, "CCSD(T)": 0.98}, "agreement": "They agree on its sign, and span 0.55 eV (71% of ωB97M-V's).", "of_which_eV": {"zero-point": -0.07, "spin–orbit": -0.01}}, {"dissociative ionisation": "e⁻ + Co(SiH3)(CO)2 → Co(SiH3)(CO)⁺ (rearranged) + CO + 2 e⁻", "eV": {"ωB97M-V": 8.29, "PBE0-D3(BJ)": 8.6, "r²SCAN-D4": 8.8, "B2GP-PLYP-D3(BJ)": 8.65, "CCSD(T)": 8.4}, "agreement": "They agree on its sign, and span 0.51 eV (6% of ωB97M-V's).", "of_which_eV": {"zero-point": -0.05, "spin–orbit": 0.0}, "dissociation_energy_of_Co(SiH3)(CO)2⁺_into_these_in_ωB97M-V_eV": 1.28}, {"dissociative ionisation": "e⁻ + Co(SiH3)(CO)2 → Co(SiH3)(CO) + CO⁺ + 2 e⁻", "eV": {"ωB97M-V": 14.99, "PBE0-D3(BJ)": 14.98, "r²SCAN-D4": 15.15, "B2GP-PLYP-D3(BJ)": 14.97, "CCSD(T)": 14.98}, "agreement": "They agree on its sign, and span 0.18 eV (1% of ωB97M-V's).", "of_which_eV": {"zero-point": -0.06, "spin–orbit": -0.01}, "dissociation_energy_of_Co(SiH3)(CO)2⁺_into_these_in_ωB97M-V_eV": 7.97}, {"dissociative attachment": "e⁻ + Co(SiH3)(CO)2 → Co(SiH3)(CO)⁻ + CO", "eV": {"ωB97M-V": -0.6, "PBE0-D3(BJ)": -0.45, "r²SCAN-D4": -0.48, "B2GP-PLYP-D3(BJ)": 0.06, "CCSD(T)": -0.79}, "agreement": "They disagree on its sign, and span 0.85 eV (142% of ωB97M-V's).", "of_which_eV": {"zero-point": -0.09, "spin–orbit": -0.01}, "dissociation_energy_of_Co(SiH3)(CO)2⁻_into_these_in_ωB97M-V_eV": 1.14}, {"ion pair": "e⁻ + Co(SiH3)(CO)2 → Co(SiH3)(CO)⁻ + CO⁺ + e⁻", "eV": {"ωB97M-V": 13.61, "PBE0-D3(BJ)": 13.53, "r²SCAN-D4": 13.36, "B2GP-PLYP-D3(BJ)": 14.08, "CCSD(T)": 13.21}, "agreement": "They agree on its sign, and span 0.87 eV (6% of ωB97M-V's).", "of_which_eV": {"zero-point": -0.09, "spin–orbit": -0.01}}]}], "notes": ["In ωB97M-V the lowest dissociative ionisation here is e⁻ + Co(SiH3)(CO)2 → Co(SiH3)(CO)⁺ (rearranged) + CO + 2 e⁻, at 8.29 eV. It's the lowest in the other methods too.", "Of the thresholds given, the lowest whose ion keeps its own bonds is e⁻ + Co(SiH3)(CO)2 → Co(CO)2⁺ + SiH3 + 2 e⁻, at 8.64 eV.", "In ωB97M-V the lowest dissociative attachment here is e⁻ + Co(SiH3)(CO)2 → Co(SiH3)(CO)⁻ + CO, at -0.60 eV. Another is lower in B2GP-PLYP-D3(BJ)."]}, "structures": [{"species": "Co(SiH3)(CO)2", "spin": "triplet", "⟨S²⟩_in_ωB97M-V": 2.03, "spins_relaxed": ["singlet", "triplet"], "electronic_energies_of_other_low_spins_over_this_one_eV": {"singlet": {"ωB97M-V": 0.28, "PBE0-D3(BJ)": 0.23, "r²SCAN-D4": -0.22, "B2GP-PLYP-D3(BJ)": -0.77}}, "starts_relaxed": {"by the learned potential": 34, "by DFT": 5}, "in_ωB97X-D3(BJ)": {"parts": [{"part": "Co", "count": 1, "Hirshfeld_charge_e": 0.12, "Hirshfeld_spin": 1.96}, {"part": "SiH3", "count": 1, "distances_Å": {"Co–Si": 2.386}, "Hirshfeld_charge_e": -0.24, "Hirshfeld_spin": 0.04}, {"part": "CO", "count": 1, "distances_Å": {"Co–C": 1.896}, "Hirshfeld_charge_e": 0.05, "Hirshfeld_spin": -0.02}, {"part": "CO", "count": 1, "distances_Å": {"Co–C": 1.894}, "Hirshfeld_charge_e": 0.06, "Hirshfeld_spin": 0.01}], "angles_degrees": {"C–Co–C": [104], "C–Co–Si": [101, 154]}, "zero_point_energy_eV": 1.069, "atoms_Å": "Co 0.000 0.000 0.000; Si -0.222 -1.706 -1.654; H 1.061 -2.231 -2.218; H -1.012 -1.272 -2.850; H -0.941 -2.922 -1.156; C -1.816 0.368 0.404; O -2.935 0.469 0.530; C 0.981 1.175 1.115; O 1.570 1.875 1.779"}}, {"species": "Co(SiH3)(CO)2⁺", "spin": "doublet", "⟨S²⟩_in_ωB97M-V": 0.84, "spins_relaxed": ["doublet", "quartet"], "starts_relaxed": {"by the learned potential": 36, "by DFT": 5}, "in_ωB97X-D3(BJ)": {"parts": [{"part": "Co", "count": 1, "Hirshfeld_charge_e": 0.19, "Hirshfeld_spin": 1.22}, {"part": "SiH3", "count": 1, "distances_Å": {"Co–Si": 2.162}, "Hirshfeld_charge_e": 0.43, "Hirshfeld_spin": -0.18}, {"part": "CO", "count": 1, "distances_Å": {"Co–C": 1.847}, "Hirshfeld_charge_e": 0.17, "Hirshfeld_spin": -0.03}, {"part": "CO", "count": 1, "distances_Å": {"Co–C": 1.946}, "Hirshfeld_charge_e": 0.21, "Hirshfeld_spin": 0.0}], "angles_degrees": {"C–Co–C": [105], "C–Co–Si": [105, 150]}, "zero_point_energy_eV": 1.111, "atoms_Å": "Co 0.000 0.000 0.000; Si -0.463 -1.542 -1.443; H 1.005 -0.864 -0.976; H -0.744 -1.265 -2.864; H -0.509 -2.979 -1.118; C -1.630 0.502 0.709; O -2.637 0.781 1.118; C 1.306 1.118 0.912; O 2.069 1.753 1.428"}}, {"species": "Co(SiH3)(CO)2⁻", "spin": "doublet", "⟨S²⟩_in_ωB97M-V": 0.82, "spins_relaxed": ["doublet", "quartet"], "starts_relaxed": {"by the learned potential": 36, "by DFT": 6}, "in_ωB97X-D3(BJ)": {"parts": [{"part": "Co", "count": 1, "Hirshfeld_charge_e": -0.11, "Hirshfeld_spin": 1.22}, {"part": "SiH3", "count": 1, "distances_Å": {"Co–Si": 2.35}, "Hirshfeld_charge_e": -0.44, "Hirshfeld_spin": 0.0}, {"part": "CO", "count": 2, "distances_Å": {"Co–C": 1.777}, "Hirshfeld_charge_e": -0.22, "Hirshfeld_spin": -0.11}], "angles_degrees": {"C–Co–C": [138], "C–Co–Si": [111]}, "zero_point_energy_eV": 1.057, "atoms_Å": "Co 0.000 0.000 0.000; Si -0.253 0.983 2.119; H 0.602 2.169 2.528; H -0.136 0.152 3.383; H -1.634 1.580 2.333; C 0.550 1.199 -1.190; O 0.910 2.022 -1.922; C -0.468 -1.714 0.020; O -0.786 -2.826 0.088"}}], "notes_on_the_results": {"doubts": ["ωB97M-V is 0.40 eV from CCSD(T) for e⁻ + Co(SiH3)(CO)2 → Co(SiH3)(CO)⁻ + CO⁺ + e⁻, so the main value is unsure.", "The double hybrid lies 0.92 eV outside the other functionals' range for e⁻ + Co(SiH3)(CO)2 → Co(CO)2 + SiH3⁺ + 2 e⁻ (and over 0.6 eV for 2 more thresholds). Either side may be wrong, as where one determinant describes a species badly.", "The methods disagree on the spin of Co(SiH3)(CO)2: the singlet is lower in r²SCAN-D4 and B2GP-PLYP-D3(BJ), by up to 0.77 eV. The relaxed Co(SiH3)(CO)2 is taken as the triplet in every method.", "In the reference determinant of CCSD(T), Co(SiH3)(CO)2⁺ is a mixture of spins (⟨S²⟩ is 1.10, against 0.75 for a pure doublet), which makes CCSD(T) and B2GP-PLYP-D3(BJ) less sure.", "In the reference determinant of CCSD(T), Co(SiH3)(CO)2⁻ is a mixture of spins (⟨S²⟩ is 1.16, against 0.75 for a pure doublet), which makes CCSD(T) and B2GP-PLYP-D3(BJ) less sure.", "In the reference determinant of B2GP-PLYP-D3(BJ), Co(CO)2 is a mixture of spins (⟨S²⟩ is 0.92, against 0.75 for a pure doublet), which makes B2GP-PLYP-D3(BJ) less sure.", "The methods disagree on the spin of Co(CO)2⁻: the triplet is lower in B2GP-PLYP-D3(BJ), by up to 0.11 eV. The relaxed Co(CO)2⁻ is taken as the singlet in every method.", "In ωB97M-V, Co(CO)2⁻ is a mixture of spins (⟨S²⟩ is 1.20, against 0.00 for a pure singlet), and no energy is corrected for that.", "In ωB97M-V, Co(SiH3)(CO)⁺ is a mixture of spins (⟨S²⟩ is 1.02, against 0.75 for a pure doublet), and no energy is corrected for that.", "In ωB97M-V, Co(SiH3)(CO)⁻ is a mixture of spins (⟨S²⟩ is 0.95, against 0.75 for a pure doublet), and no energy is corrected for that.", "In ωB97M-V, Co(SiH3)(CO)2⁺ at the neutral's structure is a mixture of spins (⟨S²⟩ is 1.46, against 0.75 for a pure doublet), and no energy is corrected for that.", "In ωB97M-V, Co(SiH3)(CO)2⁻ at the neutral's structure is a mixture of spins (⟨S²⟩ is 1.24, against 0.75 for a pure doublet), and no energy is corrected for that.", "In B2GP-PLYP-D3(BJ), Co(SiH3)(CO)2 at the anion's structure slid away from the electronic state that it started in."]}, "run_times": ["search over shapes, conformers and spins, with the learned potential OrbMol-v2, 2 runs (7 to 9 atoms): 32 to 50 s each on 4 vCPUs (AMD EPYC).", "ωB97X-D3(BJ) relaxations of a neutral species, with its vibrations, and its single points in four functionals and with spin–orbit coupling, and its ions at that structure, its Hartree–Fock orbitals and its dipole in small fields, in PySCF (9 atoms): 1,281 s on 8 vCPUs (AMD EPYC).", "CCSD(T) in a quadruple-zeta basis, in PySCF, 18 runs (5 to 9 atoms): 271 to 2,894 s each on 16 vCPUs (AMD EPYC, Intel Xeon).", "search over the ions' shapes, conformers and spins, with the learned potential OrbMol-v2, 4 runs (4 to 9 atoms): 14 to 57 s each on 4 vCPUs (AMD EPYC).", "ωB97X-D3(BJ) relaxations of a cation, with its vibrations, and its single points in four functionals and with spin–orbit coupling, in PySCF (9 atoms): 1,488 s on 8 vCPUs (Intel Xeon).", "ωB97X-D3(BJ) relaxations of an anion, with its vibrations, and its single points in four functionals and with spin–orbit coupling, in PySCF (9 atoms): 1,453 s on 8 vCPUs (Intel Xeon).", "ωB97X-D3(BJ) relaxations of a cation, with a single point in ωB97M-V, in PySCF (9 atoms): 88 s on 4 vCPUs (AMD EPYC).", "ωB97X-D3(BJ) relaxations of a neutral species, with its vibrations, and its single points in four functionals and with spin–orbit coupling, and its ions at that structure, its Hartree–Fock orbitals and its dipole in small fields, in PySCF, 4 runs (2 to 7 atoms): 21 to 1,587 s each on 4 vCPUs (AMD EPYC, Intel Xeon).", "ωB97X-D3(BJ) relaxations of a cation, with its vibrations, and its single points in four functionals and with spin–orbit coupling, in PySCF, 4 runs (2 to 7 atoms): 26 to 967 s each on 4 vCPUs (AMD EPYC).", "ωB97X-D3(BJ) relaxations of an anion, with its vibrations, and its single points in four functionals and with spin–orbit coupling, in PySCF, 3 runs (4 to 7 atoms): 55 to 1,169 s each on 4 vCPUs (AMD EPYC).", "CCSD(T) in a quadruple-zeta basis, in PySCF, 5 runs (2 to 4 atoms): 7 to 25 s each on 4 vCPUs (AMD EPYC).", "ωB97X-D3(BJ) relaxations of an anion, in PySCF (2 atoms): 14 s on 4 vCPUs (AMD EPYC)."]}